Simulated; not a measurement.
{"formula": "Ba2PdAu", "space_group": "P4/mmm", "property": "orbital make-up of the electronic states", "method": {"name": "r²SCAN, with Löwdin's projections of the states", "program": "our DFT code", "known_error": "In our tests on 61 crystals, our DFT code and VASP agreed within 0.05 eV on a centre and 1 point on a share nine times in ten, but another choice of orbitals often changes a share by 10 to 60% of itself, and typically moves a centre by 0.1 eV, or by 0.3 for an early metal's d and 0.7 for a metal's p."}, "notes": ["Our DFT code projects the states on free atoms' orbitals, made orthogonal by Löwdin's method, and our own script averages over energy, so counts and shares are approximate.", "A shell's centre is the mean energy of the middle 80% of its filled states, over all its element's atoms, and its marks are the means around their 10% and 90% points. Its count includes its share of the bonds, so a formally empty shell has one too.", "Energies are from the Fermi level, and states are counted down to −12 eV, or −17 for Ba 5p. A shell may have gaps between its marks, so its centre is a mean and needn't be a level. Weight in a distant band can pull a mark far out, and the centre too.", "Densities of states are of both spins, and are converged to about 5%, except beside narrow peaks and in dips. Those at the Fermi level are averaged over about 0.1 eV, so beside a steep edge they take in its tail.", "The rest of the states lies in shells that aren't named, such as most elements' outer s, or in no orbital, as between the atoms. Most metals' empty p shells aren't projected on, so their neighbours' counts and shares take in part of that weight.", "The empty d shell of Ba is projected on for the shares, and not for the counts.", "The d shell of Ba is wide enough to take in part of the neighbours' states, so its weight at the Fermi level can be too high.", "These states are calculated without spin–orbit coupling, which would split Au 5d and Ba 5p."], "caution": "The crystal's structure or ground state is in some doubt; see the notes after the results.", "structure": {"cell": {"a": 3.927, "c": 7.834}, "sites": [["Ba", "2g", 0, 0, 0.2409], ["Pd", "1c", 0.5, 0.5, 0], ["Au", "1d", 0.5, 0.5, 0.5]], "relaxed_in": "r²SCAN", "starting_structure": "a calculated one from the Alexandria database"}, "values": {"filled_shells": {"Ba 5p": {"electrons_per_atom": 6.0, "centre_eV": -14.14, "lower_mark_eV": -14.5, "upper_mark_eV": -13.8}, "Pd 4d": {"electrons_per_atom": 9.7, "centre_eV": -2.53, "lower_mark_eV": -2.9, "upper_mark_eV": -2.2}, "Au 5d": {"electrons_per_atom": 9.8, "centre_eV": -4.58, "lower_mark_eV": -4.8, "upper_mark_eV": -4.3}}, "states_at_the_fermi_level_per_eV_per_atom": 0.52, "mean_states_per_eV_per_atom_in_ranges_from_the_fermi_level": {"−1.5 to 0 eV": 0.31, "−0.3 to 0 eV": 0.47, "0 to 0.3 eV": 0.48, "0 to 1.5 eV": 0.7}, "shares_at_the_fermi_level_percent": {"Ba 5d": 67, "Pd 4d": 5, "Au 5d": 1, "the rest": 28}, "states_at_the_fermi_level_per_eV_per_atom_of_its_element": {"Ba 5d": 0.69, "Pd 4d": 0.095, "Au 5d": 0.027}}, "ground_state": {"method": "r²SCAN", "program": "our DFT code", "energy_above_hull_meV_per_atom": 36, "magnetic_order": "none"}, "notes_on_the_results": {"notes": ["Within 1.5 eV of the Fermi level the density of states, per eV and atom and averaged over about 0.1 eV, is highest (1.01) at the upper end of that range. Within 1.5 eV of the Fermi level it is lowest (0.038) at −0.90 eV.", "The remaining notes are on the crystal's structure and ground state.", "The crystal lies 36 meV per atom above another structure of this formula, one from OQMD in space group P2_1/m."]}, "run_times": {"this_property": ["Our DFT code, r²SCAN single point with density of states, 2 runs (4 atoms, 405 k-points, 2,601-point k-mesh for the density of states): 43 s each on 4 vCPUs (Intel Xeon).", "Of these, the runs added for the analysis of the shells (methods run: r²SCAN) used 2.9 vCPU-minutes.", "Of these, the runs added for the analysis of the Fermi level (methods run: r²SCAN) used 2.9 vCPU-minutes.", "A calculation may also rest on runs that weren't added for it."]}}